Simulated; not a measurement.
{"formula": "Y3GaC", "space_group": "Pm-3m", "property": "orbital make-up of the electronic states", "method": {"name": "r²SCAN, with Löwdin's projections of the states", "program": "our DFT code", "known_error": "In our tests on 61 crystals, our DFT code and VASP agreed within 0.05 eV on a centre and 1 point on a share nine times in ten, but another choice of orbitals often changes a share by 10 to 60% of itself, and typically moves a centre by 0.1 eV, or by 0.3 for an early metal's d and 0.7 for a metal's p."}, "notes": ["Our DFT code projects the states on free atoms' orbitals, made orthogonal by Löwdin's method, and our own script averages over energy, so counts and shares are approximate.", "A shell's centre is the mean energy of the middle 80% of its filled states, over all its element's atoms, and its marks are the means around their 10% and 90% points. Its count includes its share of the bonds, so a formally empty shell has one too.", "Energies are from the Fermi level, and states are counted down to −17 eV. A shell may have gaps between its marks, so its centre is a mean and needn't be a level. Weight in a distant band can pull a mark far out, and the centre too.", "Densities of states are of both spins, and are converged to about 5%, except beside narrow peaks and in dips. Those at the Fermi level are averaged over about 0.1 eV, so beside a steep edge they take in its tail.", "The rest of the states lies in shells that aren't named, such as most elements' outer s, or in no orbital, as between the atoms. Most metals' empty p shells aren't projected on, so their neighbours' counts and shares take in part of that weight.", "The d shell of Y is wide enough to take in part of the neighbours' states, so its weight in the filled states and at the Fermi level can be too high.", "The remaining notes are on the crystal's structure and ground state.", "A real form can lie above another if it is made at high pressure or temperature. DFT can also misrank two forms, as r²SCAN puts rutile above anatase, and hcp Co above bcc."], "caution": "The crystal's structure or ground state is in some doubt; see the notes after the results.", "structure": {"cell": {"a": 4.855}, "sites": [["Y", "3c", 0, 0.5, 0.5], ["Ga", "1a", 0, 0, 0], ["C", "1b", 0.5, 0.5, 0.5]], "relaxed_in": "r²SCAN", "starting_structure": "a calculated one from the Materials Project"}, "values": {"filled_shells": {"Y 4d": {"electrons_per_atom": 1.9, "centre_eV": null, "lower_mark_eV": null, "upper_mark_eV": -0.5}, "Ga 4s": {"electrons_per_atom": 1.2, "centre_eV": -5.58, "lower_mark_eV": -6.0, "upper_mark_eV": -4.6}, "Ga 4p": {"electrons_per_atom": 2.7, "centre_eV": -1.03, "lower_mark_eV": -2.5, "upper_mark_eV": -0.5}, "C 2p": {"electrons_per_atom": 3.4, "centre_eV": -1.96, "lower_mark_eV": -3.2, "upper_mark_eV": -0.9}}, "states_at_the_fermi_level_per_eV_per_atom": 0.071, "mean_states_per_eV_per_atom_in_ranges_from_the_fermi_level": {"−1.5 to 0 eV": 0.93, "−0.3 to 0 eV": 0.13, "0 to 0.3 eV": 0.13, "0 to 1.5 eV": 0.35}, "shares_at_the_fermi_level_percent": {"Y 4d": 84, "Ga 4p": 10, "C 2p": 2, "the rest": 2}, "states_at_the_fermi_level_per_eV_per_atom_of_its_element": {"Y 4d": 0.1, "Ga 4s": 0.001, "Ga 4p": 0.037, "C 2p": 0.009}}, "ground_state": {"method": "r²SCAN", "program": "our DFT code", "energy_above_hull_meV_per_atom": 8, "magnetic_order": "none"}, "notes_on_the_results": {"notes": ["Part of Y 4d lies far down, among the s bands, which pull its lower mark down to −6.5 eV, and can pull its centre too, which comes out at −1.82 eV, so neither is given as a value.", "Within 1.5 eV of the Fermi level the density of states, per eV and atom and averaged over about 0.1 eV, is highest (1.76) at −0.60 eV. It stays above half of that from −1.43 to −0.43 eV. Within 1.5 eV of the Fermi level it is lowest (0.058) at −0.05 eV.", "The remaining notes are on the crystal's structure and ground state.", "The crystal lies 8 meV per atom above another structure of this formula, one built by analogy with a form of Y₃CdC, in space group Imma.", "The ground state's bands, in r²SCAN, touch or overlap only slightly, and that functional can close a real gap."]}, "run_times": {"this_property": ["Our DFT code, r²SCAN single point with density of states (5 atoms, 8×8×8 k-mesh, 14×14×14 k-mesh for the density of states): 7 s on 4 vCPUs (AMD EPYC)."]}}